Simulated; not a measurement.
{"formula": "KPO3", "space_group": "P2_1/c", "property": "effective masses", "method": {"name": "r²SCAN without spin–orbit coupling or phonons, as the bare bands' conductivity masses, averaged over each edge's carriers at 300 K", "program": "The DFT code and BoltzTraP2 26.3.1", "known_error": "We have no test on bands as narrow as its holes', whose masses depend strongly on the functional, and whose real carriers often hop as small polarons, while in our tests the electrons' masses of 12 semiconductors were 8% off HSE06's."}, "notes": ["A carrier's mass is the harmonic mean over directions.", "The distance to the next band is the least at one k-point, among the states within 0.1 eV of the edge.", "A density-of-states mass gives the effective density of states at 300 K, and can lie under the conductivity mass where a band isn't parabolic.", "Values are capped at 50 mₑ. A heavier mass is only rough, and the interpolation's noise can make it far too light.", "The remaining notes are on the crystal's structure and ground state.", "The gap in r²SCAN is typically 20 to 30% too narrow, by our tests."], "values": {"electron_mass_mₑ": 0.56, "electron_masses_by_direction_mₑ": {"at 15° from [101]": 0.59, "across that direction": 0.54}, "electron_density_of_states_mass_mₑ": 0.55, "effective_density_of_conduction_states_at_300_K_per_cm3": 1e+19, "conduction_bottom_at": "Γ", "distance_to_the_next_conduction_band_eV": 0.61, "hole_mass_mₑ": 32, "hole_masses_by_direction_mₑ": {"along b": 14, "at 19° from the normal to the bc plane": "over 50", "at 19° from c": "over 50"}, "hole_density_of_states_mass_mₑ": 18, "effective_density_of_valence_states_at_300_K_per_cm3": 1.8e+21, "valence_top_at": "Γ", "distance_to_the_next_valence_band_eV": 0.0}, "structure": {"cell": {"a": 10.27, "b": 4.562, "c": 14.079, "beta": 101.05}, "sites": [["K", "4e", 0.0661, 0.2198, 0.1735], ["K", "4e", 0.3944, 0.7361, 0.6314], ["P", "4e", 0.2157, 0.2006, 0.4448], ["P", "4e", 0.3122, 0.6988, 0.3475], ["O", "4e", 0.0826, 0.2238, 0.3815], ["O", "4e", 0.2002, 0.7173, 0.2631], ["O", "4e", 0.236, 0.2289, 0.0495], ["O", "4e", 0.276, 0.6249, 0.939], ["O", "4e", 0.3238, 0.1236, 0.8954], ["O", "4e", 0.448, 0.7255, 0.8335]], "relaxed_in": "r²SCAN", "starting_structure": "a calculated one from the Materials Project"}, "ground_state": {"method": "r²SCAN", "program": "dft", "energy_above_hull_meV_per_atom": 0, "magnetic_order": "none"}, "notes_on_the_results": {"notes": ["Holes, whose edge lies at Γ: 14.0 mₑ along b, 56 at 19° from the normal to the bc plane and 170 at 19° from c, with a harmonic mean of 31.6. Their density-of-states mass, with all bands and valleys, is 17.5 mₑ. At the edge's own wavevector, the next band lies 0.01 eV lower. Among the states within 0.1 eV of the edge, that vertical distance falls to zero."]}, "run_times": {"this_property": ["r²SCAN single point with band energies, 6 runs (40 atoms, 16 k-points): from 16 s (bands at 31 k-points) to 79 s (bands at 320 k-points) on 16 vCPUs (AMD EPYC), summing to 4.6 min.", "BoltzTraP2, band interpolation and Boltzmann transport (40 atoms, 12 bands, 403 irreducible k-points): 14 s on 4 vCPUs (AMD EPYC).", "Together these used 74 vCPU-minutes."]}}